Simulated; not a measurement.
{"material": "amorphous SiO₂/largely crystalline HfO₂ with an oxide layer of 50% La and 50% Mo", "family": "dipole layers between amorphous silica and largely crystalline hafnia", "design": {"dopant": "La", "codopant": "Mo", "share": 50}, "added_cations_1e14_per_cm2": {"La": 3.63, "Mo": 3.63}, "method": "Learned potentials made this structure. NEP89 quenched the two films, and PET-MAD relaxed them, and then, with every mass set to 25 u, melted the middle of the stack at 5000 K, held it at 3200 K for 4.5 ps, cooled it to 1400 K in 9 ps and then to 100 K, and relaxed it. r²SCAN at 500 eV (PAW, Γ point, dipole correction) then relaxed it for up to 12 steps, towards 0.12 eV/Å. Atoms tagged 0 stayed where the potentials put them, and those tagged 2 moved as one body. The undoped stacks' and crystalline oxides' values were calculated beforehand in the DFT code, with the same PAW files. A threshold shift is the vacuum step of a blank, which is the same stack with a layer of HfO₂, less this stack's.", "check_against_measurements": "This method missed its check: for six elements, differences between mean shifts were 0.32 V off, where 0.25 was allowed and predicting no change gives 0.44. That supports a large change's direction, and not its size. The other quantities are unchecked. No measured shift was compared for Mo.", "limits": "There is no silicon channel, gate metal or fixed charge, and the layer was put at the interface by hand. The potentials have no explicit long-range electrostatics. PET-MAD's energies favour large dipoles more than r²SCAN's do, so it probably exaggerates differences between layers. The slab's free faces can set its gap. The melt's height is fixed by an assumed volume for each oxide, which the added thickness mostly repeats.", "note": "This is one small glass. Its step scatters from glass to glass by 0.6 to 1.2 V, depending on the layer, so only the mean of many is a prediction. A state's shares are as the DFT code divides it among the atoms, and another division would give other shares.", "zero_of_the_shifts": "The blank only adds HfO₂ to HfO₂, which should shift nothing, yet its vacuum step lies 0.26 ± 0.05 V from that of the stack with no layer, for an unknown cause. So the zero of these shifts is unsure by about that much, and those from the blank were mostly more negative than the measured ones.", "threshold_shift_of_all_cells_V": {"mean": -0.446, "standard_error": 0.066, "cells": 127, "mean_from_the_stack_with_no_layer": -0.179}, "r2SCAN": {"vacuum_step_hafnia_less_silica_eV": -0.935, "slab_gap_eV": 2.166, "highest_filled_state_shares": {"Si": 0.0, "O": 0.93, "Hf": 0.06, "Mo": 0.0, "La": 0.0}, "lowest_empty_state_shares": {"Si": 0.0, "O": 0.35, "Hf": 0.03, "Mo": 0.59, "La": 0.02}, "threshold_shift_V": -0.691, "largest_force_left_eV_per_angstrom": 0.085, "dopants": {"La": {"effective_coordination_number": 5.59, "oxygen_bond_angstrom": 2.445, "share_of_its_oxygens_on_Si": 0.4, "share_of_its_oxygens_on_Hf": 0.44}, "Mo": {"effective_coordination_number": 4.42, "oxygen_bond_angstrom": 1.819, "share_of_its_oxygens_on_Si": 0.15, "share_of_its_oxygens_on_Hf": 0.55}}, "Si_O_Si_bridges": 44, "oxygens_on_one_Si": 8, "O_O_bonds": 0}, "structure_from_the_learned_potentials": {"cell_angstrom": [10.5, 10.5, 30.0], "elements": "Si Si O O Si O O Si O Si Si Si O O O O Si Si O O O O Si O O O O O Si O Si O O O O O Si O Si O Si O O O O O O O O O Si O Si Si Si Si O Si O O O O O Si Si O O O O O O Si O O O O O O Hf O O O O O Hf O O Hf O Hf O O Hf O O O Hf Hf O Hf Hf O O Hf O O O O Hf Hf O Hf Hf Hf O O O O Hf O O O O O O O Hf O Hf Hf O O Hf O O O O Hf Hf Hf O Hf O O O O O O Mo O O O O Mo O O La O O Mo La O La O Mo O O O La O", "tags": "10011110111001011101001010100101101010011100011111101000111000010011101011221221211222222111112112122221121222212121111222111111212221212121112211111111111111111111111111", "positions_angstrom": [[9.769, 6.022, 14.115], [10.06, 7.42, 6.263], [2.42, 7.739, 7.402], [3.529, 8.327, 9.84], [9.449, 9.101, 13.994], [0.747, 3.41, 9.46], [4.11, 6.251, 11.944], [6.4, 3.985, 6.81], [5.789, 0.275, 10.82], [3.635, 3.039, 12.75], [8.562, 2.239, 11.413], [7.18, 6.887, 5.957], [9.618, 8.591, 7.315], [6.278, 5.438, 10.358], [2.889, 2.609, 8.326], [0.359, 9.545, 9.835], [0.891, 3.5, 11.071], [7.516, 4.638, 9.628], [6.654, 5.325, 5.867], [0.601, 5.073, 11.324], [2.307, 5.9, 5.606], [6.117, 7.909, 5.226], [4.863, 5.1, 11.13], [0.992, 3.598, 6.8], [4.058, 4.344, 9.95], [8.722, 7.001, 5.397], [9.937, 7.423, 11.113], [6.251, 1.048, 8.374], [8.091, 9.01, 7.68], [5.024, 3.867, 12.246], [3.432, 8.661, 8.252], [2.401, 0.199, 10.597], [3.323, 3.668, 14.202], [0.709, 1.144, 8.247], [7.72, 3.345, 10.558], [4.889, 4.062, 7.379], [9.694, 5.85, 11.245], [2.571, 5.163, 8.08], [4.986, 8.916, 5.851], [1.747, 8.466, 11.829], [1.511, 0.055, 9.19], [9.917, 9.554, 12.499], [0.806, 8.001, 5.359], [0.138, 6.085, 7.024], [6.625, 2.439, 6.228], [7.969, 2.221, 12.9], [8.276, 0.953, 10.458], [8.986, 5.46, 12.705], [10.163, 2.552, 11.569], [8.84, 5.516, 9.921], [3.0, 9.242, 11.089], [2.778, 10.134, 8.244], [0.209, 8.798, 11.287], [1.266, 2.675, 8.135], [3.678, 4.028, 8.446], [6.469, 0.862, 6.749], [4.153, 1.506, 12.648], [5.096, 0.243, 12.299], [0.842, 6.14, 13.894], [7.447, 4.266, 8.009], [7.717, 10.283, 6.693], [4.834, 8.659, 7.458], [3.55, 8.438, 5.165], [6.969, 0.341, 9.703], [1.484, 5.181, 6.854], [7.299, 7.582, 7.443], [2.308, 3.153, 11.773], [7.62, 9.44, 9.168], [2.729, 9.189, 15.097], [5.354, 0.035, 5.824], [6.109, 10.486, 13.493], [2.321, 7.546, 5.787], [4.596, 4.781, 16.936], [5.567, 10.014, 16.207], [3.609, 4.343, 24.784], [6.055, 7.838, 24.832], [8.198, 0.9, 21.108], [6.374, 6.086, 23.02], [7.491, 0.838, 23.3], [2.729, 4.331, 21.105], [3.654, 6.082, 22.824], [10.241, 7.914, 20.897], [2.561, 7.844, 21.111], [8.908, 9.585, 22.823], [7.492, 4.337, 23.306], [8.862, 7.838, 24.781], [3.608, 0.838, 24.775], [2.243, 7.835, 23.302], [6.05, 0.833, 24.825], [1.198, 4.12, 19.647], [4.952, 0.664, 20.851], [10.293, 10.123, 19.334], [8.982, 9.469, 20.71], [5.99, 5.969, 14.712], [8.856, 0.84, 24.776], [7.863, 9.168, 19.044], [3.873, 9.29, 17.174], [10.156, 6.085, 24.409], [2.929, 10.074, 18.865], [2.243, 4.337, 23.306], [4.908, 9.584, 24.403], [6.373, 2.588, 23.018], [1.128, 9.586, 23.022], [9.194, 5.05, 17.478], [8.147, 9.753, 14.639], [6.054, 4.333, 24.835], [5.366, 5.906, 19.469], [8.902, 2.591, 22.824], [4.905, 6.084, 24.411], [2.24, 0.838, 23.304], [3.653, 2.594, 22.825], [9.319, 6.238, 20.765], [7.494, 7.835, 23.305], [3.894, 2.304, 20.686], [1.124, 6.085, 23.014], [0.225, 2.301, 19.882], [5.34, 3.095, 19.649], [7.713, 7.764, 21.193], [8.965, 2.748, 20.724], [8.86, 4.343, 24.781], [3.656, 9.583, 22.819], [1.123, 2.586, 23.014], [2.339, 0.767, 21.085], [5.084, 7.856, 21.012], [8.062, 6.143, 19.114], [10.291, 4.414, 21.112], [1.379, 0.793, 19.179], [0.669, 4.139, 17.494], [10.155, 9.585, 24.411], [3.715, 6.289, 20.713], [0.805, 7.834, 24.831], [0.799, 0.838, 24.833], [4.905, 2.586, 24.41], [4.298, 7.422, 16.256], [0.803, 4.334, 24.832], [7.578, 4.295, 21.109], [3.612, 7.836, 24.774], [3.911, 9.516, 20.628], [10.154, 2.586, 24.408], [6.51, 7.687, 19.475], [7.135, 4.761, 17.07], [6.682, 4.385, 19.166], [6.379, 9.584, 23.012], [8.902, 6.088, 22.823], [3.171, 0.75, 16.488], [1.986, 8.156, 17.562], [0.728, 0.544, 17.093], [4.11, 9.421, 12.231], [1.683, 0.132, 15.511], [4.99, 8.855, 18.756], [7.95, 0.814, 16.518], [1.557, 1.413, 14.4], [10.156, 6.913, 16.975], [6.718, 0.465, 15.272], [9.167, 5.026, 15.271], [6.077, 2.113, 15.144], [2.947, 6.838, 13.844], [8.568, 3.515, 18.816], [6.692, 7.336, 17.298], [1.388, 6.508, 17.598], [7.158, 3.926, 14.066], [0.123, 9.523, 15.057], [9.263, 9.455, 17.254], [2.172, 5.828, 16.183], [5.641, 6.157, 16.431], [2.54, 5.801, 18.962], [2.612, 2.574, 18.989], [0.082, 5.821, 19.082], [2.792, 3.347, 16.428], [9.16, 7.529, 14.203]]}, "structure_after_r2SCAN": {"cell_angstrom": [10.5, 10.5, 30.0], "elements": "Si Si O O Si O O Si O Si Si Si O O O O Si Si O O O O Si O O O O O Si O Si O O O O O Si O Si O Si O O O O O O O O O Si O Si Si Si Si O Si O O O O O Si Si O O O O O O Si O O O O O O Hf O O O O O Hf O O Hf O Hf O O Hf O O O Hf Hf O Hf Hf O O Hf O O O O Hf Hf O Hf Hf Hf O O O O Hf O O O O O O O Hf O Hf Hf O O Hf O O O O Hf Hf Hf O Hf O O O O O O Mo O O O O Mo O O La O O Mo La O La O Mo O O O La O", "tags": "10011110111001011101001010100101101010011100011111101000111000010011101011221221211222222111112112122221121222212121111222111111212221212121112211111111111111111111111111", "positions_angstrom": [[9.756, 6.195, 13.9], [10.06, 7.42, 6.263], [2.42, 7.739, 7.402], [3.537, 8.363, 9.838], [9.441, 9.198, 13.797], [0.707, 3.415, 9.426], [4.165, 6.328, 11.824], [6.4, 3.985, 6.81], [5.818, 0.289, 10.785], [3.682, 3.087, 12.614], [8.6, 2.264, 11.406], [7.18, 6.887, 5.957], [9.618, 8.591, 7.315], [6.337, 5.506, 10.292], [2.889, 2.609, 8.326], [0.385, 9.549, 9.729], [0.913, 3.509, 11.027], [7.563, 4.672, 9.603], [6.654, 5.325, 5.867], [0.645, 5.088, 11.243], [2.307, 5.9, 5.606], [6.117, 7.909, 5.226], [4.924, 5.168, 11.059], [0.992, 3.598, 6.8], [4.115, 4.374, 9.911], [8.722, 7.001, 5.397], [10.001, 7.444, 10.943], [6.251, 1.048, 8.374], [8.091, 9.01, 7.68], [5.079, 3.917, 12.147], [3.432, 8.661, 8.252], [2.395, 0.262, 10.564], [3.308, 3.747, 14.02], [0.709, 1.144, 8.247], [7.778, 3.445, 10.627], [4.889, 4.062, 7.379], [9.755, 5.882, 11.094], [2.571, 5.163, 8.08], [4.986, 8.916, 5.851], [1.737, 8.552, 11.779], [1.524, 0.077, 9.162], [9.84, 9.627, 12.283], [0.806, 8.001, 5.359], [0.138, 6.085, 7.024], [6.625, 2.439, 6.228], [8.007, 2.19, 12.89], [8.296, 1.036, 10.384], [8.985, 5.56, 12.524], [10.2, 2.571, 11.569], [8.914, 5.532, 9.769], [3.002, 9.313, 11.056], [2.778, 10.134, 8.244], [0.217, 8.829, 11.176], [1.266, 2.675, 8.135], [3.678, 4.028, 8.446], [6.469, 0.862, 6.749], [4.207, 1.557, 12.566], [5.125, 0.272, 12.254], [0.803, 6.41, 13.667], [7.447, 4.266, 8.009], [7.717, 10.283, 6.693], [4.834, 8.659, 7.458], [3.55, 8.438, 5.165], [6.997, 0.358, 9.685], [1.484, 5.181, 6.854], [7.299, 7.582, 7.443], [2.367, 3.162, 11.625], [7.649, 9.452, 9.169], [2.812, 9.294, 14.849], [5.354, 0.035, 5.824], [6.16, 10.502, 13.42], [2.321, 7.546, 5.787], [4.66, 4.91, 16.668], [5.662, 10.201, 16.103], [3.617, 4.37, 24.393], [6.062, 7.865, 24.441], [8.209, 0.929, 20.722], [6.382, 6.113, 22.629], [7.499, 0.865, 22.909], [2.746, 4.362, 20.74], [3.661, 6.11, 22.433], [10.258, 7.953, 20.552], [2.59, 7.882, 20.702], [8.916, 9.612, 22.432], [7.5, 4.364, 22.915], [8.87, 7.865, 24.39], [3.616, 0.866, 24.384], [2.251, 7.862, 22.91], [6.057, 0.86, 24.434], [1.202, 4.166, 19.314], [4.974, 0.696, 20.499], [10.344, 10.141, 18.996], [8.996, 9.506, 20.336], [6.003, 6.048, 14.357], [8.864, 0.867, 24.385], [7.876, 9.217, 18.676], [3.908, 9.421, 16.813], [10.164, 6.112, 24.018], [3.024, 10.24, 18.472], [2.251, 4.364, 22.915], [4.916, 9.61, 24.012], [6.381, 2.615, 22.626], [1.136, 9.613, 22.631], [9.231, 5.112, 17.165], [8.273, 9.976, 14.55], [6.061, 4.36, 24.444], [5.413, 5.929, 19.142], [8.91, 2.618, 22.432], [4.913, 6.111, 24.02], [2.247, 0.865, 22.913], [3.66, 2.621, 22.434], [9.334, 6.283, 20.4], [7.502, 7.862, 22.914], [3.92, 2.329, 20.308], [1.132, 6.112, 22.624], [0.221, 2.342, 19.493], [5.335, 3.098, 19.202], [7.736, 7.792, 20.808], [8.957, 2.781, 20.33], [8.868, 4.37, 24.39], [3.664, 9.61, 22.428], [1.13, 2.613, 22.623], [2.353, 0.81, 20.706], [5.12, 7.898, 20.668], [8.083, 6.167, 18.74], [10.277, 4.434, 20.752], [1.391, 0.849, 18.818], [0.674, 4.205, 17.188], [10.163, 9.612, 24.02], [3.752, 6.33, 20.34], [0.812, 7.86, 24.44], [0.807, 0.865, 24.442], [4.913, 2.613, 24.019], [4.345, 7.529, 15.907], [0.811, 4.361, 24.441], [7.554, 4.302, 20.707], [3.62, 7.864, 24.383], [3.938, 9.546, 20.244], [10.162, 2.613, 24.017], [6.532, 7.717, 19.108], [7.167, 4.817, 16.655], [6.673, 4.398, 18.738], [6.387, 9.611, 22.621], [8.91, 6.115, 22.432], [3.188, 0.916, 16.091], [2.023, 8.248, 17.293], [0.744, 0.651, 16.746], [4.111, 9.475, 12.195], [1.705, 0.242, 15.167], [4.947, 8.8, 18.404], [7.992, 1.071, 16.36], [1.489, 1.431, 13.978], [10.198, 6.994, 16.68], [6.77, 0.677, 15.135], [9.225, 5.135, 15.02], [6.028, 2.268, 14.963], [2.977, 6.994, 13.687], [8.57, 3.548, 18.423], [6.759, 7.404, 16.938], [1.424, 6.611, 17.292], [7.229, 4.042, 13.923], [0.229, 9.491, 14.764], [9.305, 9.564, 16.916], [2.209, 5.921, 15.875], [5.677, 6.27, 16.078], [2.573, 5.825, 18.61], [2.617, 2.63, 18.639], [0.129, 5.901, 18.772], [2.851, 3.459, 16.23], [9.023, 7.65, 14.008]]}, "run_times": ["melt and quench of 2 cells with the learned potential PET-MAD, 64 runs (170 atoms): 2,538 to 6,444 s each on 4 vCPUs (AMD EPYC, Intel Xeon).", "r²SCAN relaxation, 128 runs (170 atoms): 143 to 1,009 s each on 16 vCPUs (AMD EPYC, Intel Xeon).", "HSE06 single point, 4 runs (170 atoms): 505 to 1,265 s each on 16 vCPUs (AMD EPYC, Intel Xeon)."]}